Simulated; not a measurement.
{"material": "Ta₃Sn on α-Ga₂O₃(11-20)", "family": "contacts to zinc oxide and gallium oxide", "design": {"semiconductor": "alpha-Ga2O3", "face": "(11-20)", "contact": "Ta3Sn"}, "name": "Ta₃Sn on α-Ga₂O₃(11-20)", "semiconductor": "alpha-Ga2O3", "semiconductor_face": "(11-20)", "contact": "Ta3Sn", "contact_structure": "relaxed from COD 4123983", "contact_space_group": "Pm-3n", "spin": "none, so any magnetic order is left out", "terminating_element": null, "segregated_element": null, "method": "Periodic cells of alternating semiconductor and contact, each with two interfaces and its own orientation of the contact, which takes the strain. The learned potential PET-MAD chose each cell's endings and arrangement. Our DFT code then relaxed all but the semiconductor's middle in r²SCAN (PAW, 480 eV). A barrier joins r²SCAN's Fermi level to the bulk's HSE06 band edges through the electrostatic potential in that middle, with spin–orbit coupling in the valence edge. It and the interface energy are means of the cell's two interfaces. The interface energy is against the bulk semiconductor and the strained contact, whose strain energy is the learned potential's, at the chemical potentials given, which are in the middle of any range that is left free, and against the pure element for any added atoms. That with no reservoir has each cell at the potentials that favour it least, of those that the two crystals allow. A relaxation has settled once its forces are under 0.12 eV/Å and the next step promises under 0.03 eV, or once they are under 0.35 eV/Å and two steps have gained under 0.03 eV.", "check_against_measurements": {"summary": "This method failed its comparison with measurements on such contacts. Against published electron barriers of 28 contacts on ZnO and β-Ga₂O₃, it was 0.57 eV off (root mean square), and 0.28 eV too low on average. The difference between two contacts was 0.75 eV off, which is worse than the 0.25 eV of predicting none, as it makes barriers vary with the metal far more than measured ones do. Compounds and interface energies are unchecked. That comparison came before the search was made to favour stoichiometric faces, and a rerun of most of its cases was still worse than predicting none. The calculated gaps of ZnO and β-Ga₂O₃ are only 2.50 and 4.19 eV, against a measured 3.35 (as quoted in Allen's thesis, University of Canterbury, 2008) and 4.88 (as quoted by Mock et al., Physical Review B 96, 245205, 2017), so hole barriers are probably too low. So these values are this method's, and aren't known to be a real contact's.", "properties": {}}, "notes": ["every interface is clean and at 0 K; the search lets the outer 3 to 4 Å of each crystal mix, which for a reactive metal can take up most or all of the contact, as that may be only 11 Å thick", "the search is short and can miss the lowest arrangement, and the barriers have no image lowering or band bending", "the k-mesh is shifted to leave out the zone's centre, so states at a band's very edge aren't sampled; a negative barrier means that the Fermi level lies in the band, and its size is rough", "VASP supplied the band edges' small steps from the k-mesh to the true extrema, and the spin–orbit shift", "in choosing the cells, any more or less O than a stoichiometric face has was priced at whichever end of the semiconductor's range of chemical potentials favours it least"], "caution": "Some of these results are doubtful; see the notes after them.", "electron_barrier_eV": 0.36, "hole_barrier_eV": 4.27, "hse06_band_gap_eV": 4.62, "interface_energy_J_per_m2": -2.29, "interface_energy_with_no_reservoir_J_per_m2": 0.22, "values_are": "means over the cells", "cells_without_a_result": 0, "barrier_standard_error_eV": 0.45, "barrier_standard_error_is": "from the difference between a cell's two interfaces", "chemical_potentials_against_the_elements_eV": {"Ga": -2.59, "O": -1.72, "Ta": -0.08, "Sn": -0.23}, "cells": [{"contact_face": "(110)", "contact_strains_percent": [3.7, -5.8], "area_angstrom2": 38.7, "formula": "Ga32O55Sn6Ta19", "electron_barrier_eV": 0.36, "hole_barrier_eV": 4.27, "interface_energy_J_per_m2": -2.29, "rough_electron_barriers_at_the_semiconductors_upper_and_lower_faces_from_the_field_in_its_middle_eV": [0.81, -0.09], "k_mesh": [6, 4, 1], "largest_force_eV_per_angstrom": 0.151, "relaxation_settled": true, "thickest_mixed_layer_angstrom": 0.7, "contact_atoms": 25, "contact_atoms_over_3.6_angstrom_from_the_semiconductors": 10, "structure_from_the_learned_potential": {"lattice_angstrom": [[5.325, 0.0, 0.0], [0.659, 7.264, 0.0], [0.448, -3.332, 33.579]], "species": ["Ta", "Ta", "Sn", "Sn", "Ta", "Ta", "Ta", "Ta", "O", "O", "O", "O", "O", "O", "Ga", "Ga", "Ga", "Ga", "O", "O", "O", "O", "O", "O", "Ga", "Ga", "Ga", "Ga", "O", "O", "O", "O", "O", "O", "Ga", "Ga", "Ga", "Ga", "O", "O", "O", "O", "O", "O", "Ga", "Ga", "Ga", "Ga", "O", "O", "O", "O", "O", "O", "Ga", "Ga", "Ga", "Ga", "O", "O", "O", "O", "O", "O", "Ga", "Ga", "Ga", "Ga", "O", "O", "O", "O", "O", "O", "Ga", "Ga", "Ga", "Ga", "O", "O", "O", "O", "O", "O", "Ga", "Ga", "Ga", "Ga", "O", "O", "O", "O", "O", "O", "Ta", "Ta", "Ta", "O", "Sn", "Sn", "Ta", "Ta", "Ta", "Ta", "Ta", "Ta", "Sn", "Sn", "Ta", "Ta", "Ta", "Ta"], "cartesian_positions_angstrom": [[1.94, 6.396, -13.823], [4.392, 4.494, -13.829], [1.707, 3.615, -12.99], [4.624, 7.278, -12.988], [1.487, 1.047, -11.732], [4.195, 2.58, -11.733], [3.168, 5.445, -11.282], [5.829, 5.445, -11.219], [1.93, 6.773, -10.376], [4.409, 4.119, -10.375], [0.178, 1.817, -10.284], [2.84, 1.815, -10.043], [1.596, 4.481, -9.604], [4.749, 6.413, -9.594], [1.424, 2.604, -8.908], [4.249, 1.029, -8.901], [1.724, 6.227, -8.542], [4.587, 4.665, -8.538], [0.851, 0.733, -8.016], [4.81, 2.897, -8.015], [3.158, 5.449, -7.65], [5.822, 5.444, -7.236], [2.13, 2.92, -7.116], [3.529, 0.712, -7.114], [1.62, 1.091, -6.268], [4.035, 2.54, -6.267], [1.997, 4.622, -6.191], [4.32, 6.274, -6.193], [3.884, 4.326, -5.506], [2.432, 6.57, -5.505], [5.491, 1.816, -5.289], [2.827, 1.815, -4.786], [1.201, 4.336, -4.518], [5.113, 6.559, -4.519], [1.357, 2.582, -3.738], [4.298, 1.05, -3.738], [4.627, 4.682, -3.738], [1.687, 6.214, -3.738], [0.873, 0.713, -2.982], [4.781, 2.919, -2.982], [3.157, 5.448, -2.76], [5.819, 5.448, -2.225], [3.536, 0.713, -2.003], [2.119, 2.919, -2.003], [4.349, 6.214, -1.246], [1.965, 4.682, -1.246], [1.635, 1.05, -1.246], [4.019, 2.582, -1.246], [3.865, 4.345, -0.489], [2.449, 6.551, -0.489], [5.49, 1.816, -0.267], [2.827, 1.816, 0.267], [1.203, 4.345, 0.489], [5.111, 6.551, 0.489], [1.357, 2.582, 1.246], [4.298, 1.05, 1.246], [4.627, 4.682, 1.246], [1.687, 6.214, 1.246], [0.873, 0.713, 2.003], [4.781, 2.919, 2.003], [3.157, 5.448, 2.225], [0.494, 5.448, 2.76], [3.536, 0.713, 2.982], [2.119, 2.919, 2.982], [4.349, 6.214, 3.738], [1.965, 4.682, 3.738], [1.635, 1.05, 3.738], [4.019, 2.582, 3.738], [3.857, 4.341, 4.53], [2.439, 6.557, 4.491], [5.485, 1.812, 4.751], [2.825, 1.804, 5.288], [1.189, 4.354, 5.497], [5.09, 6.571, 5.502], [1.325, 2.569, 6.185], [1.647, 6.245, 6.181], [4.609, 4.706, 6.254], [4.258, 1.059, 6.303], [0.843, 0.696, 7.027], [4.79, 2.923, 7.054], [3.127, 5.54, 7.188], [0.501, 5.474, 7.766], [2.117, 2.816, 7.938], [3.596, 0.719, 8.133], [2.029, 4.593, 8.495], [1.708, 1.045, 8.656], [4.203, 2.648, 8.856], [4.403, 6.136, 8.888], [3.735, 4.394, 9.383], [2.508, 6.73, 9.716], [0.414, 1.9, 9.902], [1.036, 4.37, 10.158], [3.162, 1.977, 10.528], [5.18, 6.786, 10.507], [1.489, 6.064, 11.241], [1.658, 2.906, 11.314], [4.744, 1.222, 11.76], [2.588, 4.552, 12.033], [2.234, 0.403, 13.126], [4.987, 3.904, 13.148], [2.333, 4.646, 14.053], [5.568, 6.757, 14.093], [3.626, 2.117, 14.988], [0.96, 2.124, 15.117], [2.766, 6.647, 15.893], [5.108, 4.82, 15.917], [2.427, 3.944, 16.928], [4.797, 0.284, 16.912], [2.158, 1.187, 17.848], [5.068, 3.035, 17.85], [3.945, 5.745, 18.711], [1.28, 5.747, 18.916]]}, "structure_relaxed_in_r2scan": {"lattice_angstrom": [[5.325, 0.0, 0.0], [0.659, 7.264, 0.0], [0.409, -3.29, 33.565]], "species": ["Ta", "Ta", "Sn", "Sn", "Ta", "Ta", "Ta", "Ta", "O", "O", "O", "O", "O", "O", "Ga", "Ga", "Ga", "Ga", "O", "O", "O", "O", "O", "O", "Ga", "Ga", "Ga", "Ga", "O", "O", "O", "O", "O", "O", "Ga", "Ga", "Ga", "Ga", "O", "O", "O", "O", "O", "O", "Ga", "Ga", "Ga", "Ga", "O", "O", "O", "O", "O", "O", "Ga", "Ga", "Ga", "Ga", "O", "O", "O", "O", "O", "O", "Ga", "Ga", "Ga", "Ga", "O", "O", "O", "O", "O", "O", "Ga", "Ga", "Ga", "Ga", "O", "O", "O", "O", "O", "O", "Ga", "Ga", "Ga", "Ga", "O", "O", "O", "O", "O", "O", "Ta", "Ta", "Ta", "O", "Sn", "Sn", "Ta", "Ta", "Ta", "Ta", "Ta", "Ta", "Sn", "Sn", "Ta", "Ta", "Ta", "Ta"], "cartesian_positions_angstrom": [[1.913, 6.381, -13.892], [4.394, 4.496, -13.893], [1.659, 3.571, -13.032], [4.648, 7.313, -13.021], [1.443, 1.018, -11.735], [4.2, 2.606, -11.726], [3.147, 5.437, -11.517], [5.815, 5.445, -11.217], [2.06, 6.706, -10.394], [4.258, 4.188, -10.39], [0.165, 1.815, -10.271], [2.83, 1.81, -10.04], [1.269, 4.423, -9.434], [5.055, 6.47, -9.424], [1.414, 2.573, -8.878], [4.248, 1.06, -8.871], [1.64, 6.226, -8.563], [4.668, 4.672, -8.558], [0.893, 0.75, -7.99], [4.77, 2.887, -7.992], [3.158, 5.453, -7.703], [5.82, 5.446, -7.119], [2.113, 2.907, -7.063], [3.535, 0.718, -7.064], [1.627, 1.083, -6.259], [4.026, 2.547, -6.264], [1.993, 4.631, -6.204], [4.321, 6.262, -6.2], [3.857, 4.322, -5.471], [2.453, 6.569, -5.474], [5.489, 1.82, -5.262], [2.829, 1.821, -4.742], [1.207, 4.34, -4.492], [5.107, 6.555, -4.489], [1.357, 2.582, -3.738], [4.298, 1.05, -3.738], [4.627, 4.682, -3.738], [1.687, 6.214, -3.738], [0.873, 0.713, -2.982], [4.781, 2.919, -2.982], [3.157, 5.448, -2.76], [5.819, 5.448, -2.225], [3.536, 0.713, -2.003], [2.119, 2.919, -2.003], [4.349, 6.214, -1.246], [1.965, 4.682, -1.246], [1.635, 1.05, -1.246], [4.019, 2.582, -1.246], [3.865, 4.345, -0.489], [2.449, 6.551, -0.489], [5.49, 1.816, -0.267], [2.827, 1.816, 0.267], [1.203, 4.345, 0.489], [5.111, 6.551, 0.489], [1.357, 2.582, 1.246], [4.298, 1.05, 1.246], [4.627, 4.682, 1.246], [1.687, 6.214, 1.246], [0.873, 0.713, 2.003], [4.781, 2.919, 2.003], [3.157, 5.448, 2.225], [0.494, 5.448, 2.76], [3.536, 0.713, 2.982], [2.119, 2.919, 2.982], [4.349, 6.214, 3.738], [1.965, 4.682, 3.738], [1.635, 1.05, 3.738], [4.019, 2.582, 3.738], [3.86, 4.345, 4.506], [2.436, 6.555, 4.469], [5.489, 1.815, 4.72], [2.83, 1.808, 5.258], [1.175, 4.344, 5.46], [5.095, 6.583, 5.473], [1.326, 2.569, 6.193], [1.641, 6.245, 6.183], [4.611, 4.703, 6.26], [4.259, 1.061, 6.306], [0.862, 0.706, 6.999], [4.788, 2.914, 7.023], [3.12, 5.521, 7.135], [0.504, 5.476, 7.723], [2.114, 2.832, 7.909], [3.607, 0.714, 8.099], [2.052, 4.611, 8.502], [1.732, 1.055, 8.664], [4.24, 2.64, 8.866], [4.405, 6.144, 8.888], [3.782, 4.387, 9.316], [2.507, 6.678, 9.632], [0.44, 1.891, 9.891], [1.07, 4.36, 10.132], [3.177, 1.987, 10.466], [5.172, 6.778, 10.48], [1.479, 6.078, 11.237], [1.702, 2.94, 11.325], [4.784, 1.233, 11.757], [2.695, 4.603, 11.912], [2.174, 0.422, 13.081], [4.983, 3.946, 13.101], [2.308, 4.705, 13.902], [5.474, 6.81, 13.999], [3.572, 2.164, 14.897], [0.902, 2.129, 14.995], [2.713, 6.667, 15.837], [5.041, 4.894, 15.821], [2.37, 3.966, 16.815], [4.738, 0.337, 16.832], [2.111, 1.239, 17.754], [5.014, 3.076, 17.762], [3.891, 5.777, 18.61], [1.234, 5.78, 18.785]]}}], "notes_on_the_results": {"notes": ["in cell 1 one or more of the contact's atoms have at least four O neighbours, as in their oxide, which the mixed layer's thickness can miss; the barrier is that of this reacted interface", "in cell 1 the two interfaces together hold much more O than the semiconductor's formula gives, as the search could add and remove atoms; a real contact with less O to draw on could have another barrier", "at electron barriers under 0.27 eV the Fermi level is inside r²SCAN's own conduction band, whose electrons may hold the barrier up", "a negative interface energy may mean that the two crystals gain by reacting, or may come from where a free chemical potential was put in its range. The barrier is that of the arrangements found, and another search could give a different one", "the search could add or remove atoms at the chemical potentials given, as if from a reservoir, and the interface energy includes what that gained; had the two crystals been their only source, with pure elements left over, the same cells would give 0.22 J/m², or less if those elements reacted in turn"]}, "run_times": ["structure search with the learned potential PET-MAD (112 atoms): 408 s on 16 vCPUs (Intel Xeon).", "r²SCAN relaxation in our DFT code (112 atoms): 381 s on 16 vCPUs (Intel Xeon).", "r²SCAN single point in our DFT code (112 atoms): 726 s on 16 vCPUs (Intel Xeon)."]}